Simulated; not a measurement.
{"formula": "BaGe7P12", "space_group": "R-3", "property": "phonon spectrum", "method": {"name": "harmonic phonons by finite displacements in r²SCAN", "program": "The DFT code for the forces and phonopy 4.13 for the interpolation, with our own scripts for the force constants and sums", "known_error": "In our tests of r²SCAN on insulators without moments, the highest optical frequency at Γ, without any longitudinal shift, was typically 1.3% from the measured one (91 crystals) and the entropy at 298 K 1.2% (62), with nine in ten within about 6 and 4%, but one soft polar mode was 30% too low."}, "notes": ["The force constants are from frozen waves at 4 distinct wavevectors, on a superlattice that is at least 15 Å across.", "The LO–TO splitting is from Born charges and ε∞ found by perturbation theory with r²SCAN.", "The sums over the modes are given whether or not the crystal survives to each temperature, and leave out anharmonicity and thermal expansion.", "An instability between the calculated wavevectors could be missed, as could a weak one to a uniform strain.", "The Debye temperature is that of a Debye spectrum with the same mean frequency, and can lie far from the usual one, which rests on the sound waves.", "The dispersion's lines are in the reciprocal axes of the conventional cell, and run from Γ up to the wave that doubles the primitive cell. A point with * is interpolated, which is least sure for the lowest branches, and can make a real mode imaginary. At ζ = 0 the longitudinal modes have their shift for that direction.", "Wavevectors q are in the reciprocal axes of the conventional cell. After ≡ comes the shortest equivalent one.", "The remaining notes are on the crystal's structure and ground state.", "The gap in r²SCAN is typically 20 to 30% too narrow, by our tests."], "values": {"has_imaginary_modes": false, "highest_frequency_cm-1": 446, "optical_frequencies_at_gamma_cm-1": [47, 47, 70, 94, 97, 100, 100, 108, 125, 125, 125, 125, 137, 139, 149, 149, 160, 160, 176, 178, 178, 189, 192, 192, 222, 222, 231, 231, 243, 252, 252, 252, 260, 317, 326, 326, 328, 331, 331, 350, 350, 362, 362, 362, 367, 385, 387, 387, 390, 397, 397, 435, 435, 438, 439, 441, 441], "frequencies_at_zone_boundary_cm-1": {"q = (0, 0, 3/2) ≡ (0, 1, 1/2)": [42, 42, 65, 67, 67, 69, 91, 101, 101, 107, 107, 108, 115, 115, 120, 120, 131, 145, 165, 165, 165, 177, 178, 178, 181, 181, 208, 224, 224, 225, 225, 247, 250, 250, 258, 282, 314, 314, 326, 332, 335, 335, 337, 363, 363, 367, 367, 367, 380, 383, 383, 392, 399, 399, 435, 436, 436, 438, 438, 446], "q = (0, 1/2, 1) ≡ (1/2, 1/2, 0)": [44, 47, 52, 60, 78, 79, 86, 96, 100, 104, 107, 108, 117, 122, 124, 128, 131, 137, 155, 164, 169, 171, 172, 174, 191, 192, 198, 221, 222, 225, 229, 245, 251, 253, 260, 272, 318, 325, 327, 330, 331, 332, 343, 355, 364, 364, 367, 369, 383, 386, 390, 392, 392, 399, 434, 435, 436, 438, 441, 444], "q = (1/2, 0, 1/2)": [44, 45, 56, 62, 72, 84, 85, 92, 93, 100, 109, 109, 110, 117, 126, 136, 137, 141, 150, 164, 169, 171, 175, 181, 186, 191, 201, 221, 224, 225, 229, 244, 252, 256, 258, 265, 320, 325, 327, 328, 329, 331, 351, 352, 361, 364, 367, 367, 386, 386, 389, 390, 394, 398, 434, 437, 437, 439, 440, 441]}, "dispersion_cm-1": {"(ζ, 0, 0)": {"ζ = 0": [0, 0, 0, 47, 51, 70, 94, 97, 100, 101, 108, 125, 125, 125, 128, 137, 139, 149, 149, 160, 161, 176, 178, 178, 189, 192, 198, 222, 224, 231, 231, 243, 252, 252, 252, 260, 317, 326, 327, 328, 331, 331, 350, 355, 362, 362, 362, 367, 385, 387, 388, 390, 397, 397, 435, 436, 438, 439, 441, 441], "ζ = 3/4*": [43, 46, 53, 63, 68, 72, 89, 95, 101, 105, 108, 113, 115, 121, 125, 128, 136, 144, 149, 159, 167, 171, 173, 177, 188, 194, 201, 220, 222, 225, 228, 245, 251, 253, 261, 271, 318, 322, 329, 330, 330, 331, 342, 358, 361, 365, 367, 370, 383, 385, 387, 393, 396, 398, 434, 436, 436, 439, 440, 444], "ζ = 3/2": [44, 47, 52, 60, 78, 79, 86, 96, 100, 104, 107, 108, 117, 122, 124, 128, 131, 137, 155, 164, 169, 171, 172, 174, 191, 192, 198, 221, 222, 225, 229, 245, 251, 253, 260, 272, 318, 325, 327, 330, 331, 332, 343, 355, 364, 364, 367, 369, 383, 386, 390, 392, 392, 399, 434, 435, 436, 438, 441, 444]}, "(ζ, ζ, 0)": {"ζ = 0": [0, 0, 0, 47, 51, 70, 94, 97, 100, 101, 108, 125, 125, 125, 128, 137, 139, 149, 149, 160, 161, 176, 178, 178, 189, 192, 198, 222, 224, 231, 231, 243, 252, 252, 252, 260, 317, 326, 327, 328, 331, 331, 350, 355, 362, 362, 362, 367, 385, 387, 388, 390, 397, 397, 435, 436, 438, 439, 441, 441], "ζ = 1/3*": [42, 44, 46, 58, 68, 79, 84, 93, 101, 102, 108, 112, 118, 122, 125, 128, 133, 138, 160, 163, 166, 171, 172, 183, 187, 194, 197, 221, 223, 224, 230, 245, 251, 255, 258, 267, 318, 325, 328, 330, 331, 331, 344, 355, 363, 363, 366, 369, 384, 387, 389, 391, 394, 399, 434, 435, 438, 438, 441, 443], "ζ = 1/2": [44, 47, 52, 60, 78, 79, 86, 96, 100, 104, 107, 108, 117, 122, 124, 128, 131, 137, 155, 164, 169, 171, 172, 174, 191, 192, 198, 221, 222, 225, 229, 245, 251, 253, 260, 272, 318, 325, 327, 330, 331, 332, 343, 355, 364, 364, 367, 369, 383, 386, 390, 392, 392, 399, 434, 435, 436, 438, 441, 444]}, "(0, 0, ζ)": {"ζ = 0": [0, 0, 0, 47, 47, 74, 95, 97, 100, 100, 108, 125, 125, 125, 125, 139, 139, 149, 149, 160, 160, 176, 178, 178, 192, 192, 192, 222, 222, 231, 231, 243, 252, 252, 260, 262, 319, 326, 326, 328, 331, 331, 350, 350, 362, 362, 362, 369, 385, 387, 387, 391, 397, 397, 435, 435, 438, 439, 441, 441], "ζ = 3/4*": [46, 46, 64, 64, 65, 79, 86, 86, 99, 103, 107, 107, 110, 131, 131, 133, 140, 140, 152, 157, 157, 171, 173, 173, 194, 194, 200, 221, 221, 226, 226, 245, 253, 253, 262, 270, 323, 323, 327, 328, 328, 330, 348, 358, 358, 364, 369, 369, 382, 386, 386, 396, 396, 396, 436, 436, 436, 439, 439, 442], "ζ = 3/2": [42, 42, 65, 67, 67, 69, 91, 101, 101, 107, 107, 108, 115, 115, 120, 120, 131, 145, 165, 165, 165, 177, 178, 178, 181, 181, 208, 224, 224, 225, 225, 247, 250, 250, 258, 282, 314, 314, 326, 332, 335, 335, 337, 363, 363, 367, 367, 367, 380, 383, 383, 392, 399, 399, 435, 436, 436, 438, 438, 446]}}, "density_of_states": {"bin_width_cm-1": 25, "percent_of_modes": [0, 4, 5, 6, 9, 6, 8, 6, 5, 5, 6, 0, 3, 9, 8, 10, 0, 10]}, "mean_frequency_cm-1": 243, "mean_frequency_by_element_cm-1": {"Ba": 55, "Ge": 192, "P": 288}, "debye_temperature_of_the_mean_frequency_K": 466, "widest_gap_cm-1": 34, "branch_groups": [{"branches": 27, "range_cm-1": [0, 208], "kinetic_energy_percent": {"Ge": 50, "P": 39, "Ba": 11}}, {"branches": 4, "range_cm-1": [220, 231], "kinetic_energy_percent": {"P": 87, "Ge": 13}}, {"branches": 5, "range_cm-1": [243, 282], "kinetic_energy_percent": {"Ge": 52, "P": 47}}, {"branches": 12, "range_cm-1": [314, 370], "kinetic_energy_percent": {"P": 75, "Ge": 25}}, {"branches": 6, "range_cm-1": [380, 399], "kinetic_energy_percent": {"P": 76, "Ge": 24}}, {"branches": 6, "range_cm-1": [433, 446], "kinetic_energy_percent": {"P": 99}}], "zero_point_energy_meV_per_atom": 45.2, "vibrational_free_energy_meV_per_atom": {"50 K": 45, "100 K": 42, "200 K": 28, "298 K": 4, "600 K": -108, "1000 K": -316}, "vibrational_entropy_J_per_K_mol_atoms": {"50 K": 2.7, "100 K": 8.2, "200 K": 18.9, "298 K": 27.0, "600 K": 43.2, "1000 K": 55.7}, "isochoric_heat_capacity_J_per_K_mol_atoms": {"50 K": 5.0, "100 K": 11.4, "200 K": 18.9, "298 K": 21.8, "600 K": 24.1, "1000 K": 24.6}, "isochoric_specific_heat_at_298_K_J_per_g_K": 0.429, "mean_on_site_force_constant_N_per_m": {"Ba": 28, "Ge": 204, "P": 176}, "rms_displacement_along_one_axis_at_298_K_Å": {"Ba": 0.147, "Ge": 0.086, "P": 0.089}, "rms_displacement_along_one_axis_at_0_K_Å": {"Ba": 0.049, "Ge": 0.041, "P": 0.05}, "rms_displacement_by_axis_at_298_K_Å": {"Ba": {"c": 0.11, "perpendicular to c": 0.162}, "Ge": {"c": 0.091, "perpendicular to c": 0.083}, "P": {"c": 0.093, "perpendicular to c": 0.086}}}, "structure": {"cell": {"a": 12.728, "c": 9.342}, "sites": [["Ba", "3a", 0, 0, 0], ["Ge", "3b", 0, 0, 0.5], ["Ge", "18f", 0.0296, 0.4284, 0.0461], ["P", "18f", 0.0047, 0.5701, 0.7062], ["P", "18f", 0.067, 0.8945, 0.6815]], "relaxed_in": "r²SCAN", "starting_structure": "a calculated one from the Open Quantum Materials Database"}, "ground_state": {"method": "r²SCAN", "program": "dft", "energy_above_hull_meV_per_atom": 0, "magnetic_order": "none"}, "notes_on_the_results": {"notes": ["The optical frequencies at Γ are without the shift of the longitudinal modes, which takes none above the highest.", "The zone's boundary is listed only where a wave doubles the cell. The softest mode there has 86% of its kinetic energy on Ba, and moves the atoms mostly perpendicular to c. Ba moves furthest."]}, "run_times": {"this_property": ["r²SCAN single point (20 atoms, 4×4×4 k-mesh): 16 s on 4 vCPUs (AMD EPYC).", "r²SCAN single point, 95 runs: from 13 s to 57 s (both of those: 20 atoms, 4×4×4 k-mesh) on 16 vCPUs, summing to 46 min.", "r²SCAN DFPT permittivity and Born charges with their ground state (20 atoms, 4×4×4 k-mesh, further k-points of its own for the field's response): 47 s on 16 vCPUs (AMD EPYC).", "phonopy, phonon spectrum and thermal properties from given force constants (20 atoms): 5 s on 4 vCPUs (AMD EPYC).", "phonopy, phonon density of states from given force constants (20 atoms): 3 s on 4 vCPUs (AMD EPYC).", "phonopy, phonon dispersion from given force constants (20 atoms): 2 s on 4 vCPUs (AMD EPYC).", "Together these used 12 vCPU-hours."]}}